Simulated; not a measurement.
{"material": "amorphous SiO₂/largely crystalline HfO₂ with an oxide layer of 75% Ba and 25% Ga", "family": "dipole layers between amorphous silica and largely crystalline hafnia", "design": {"dopant": "Ba", "codopant": "Ga", "share": 25}, "added_cations_1e14_per_cm2": {"Ba": 5.44, "Ga": 1.81}, "method": "Learned potentials made this structure. NEP89 quenched the two films, and PET-MAD relaxed them, and then, with every mass set to 25 u, melted the middle of the stack at 5000 K, held it at 3200 K for 4.5 ps, cooled it to 1400 K in 9 ps and then to 100 K, and relaxed it. r²SCAN at 500 eV (PAW, Γ point, dipole correction) then relaxed it for up to 12 steps, towards 0.12 eV/Å. Atoms tagged 0 stayed where the potentials put them, and those tagged 2 moved as one body. The undoped stacks' and crystalline oxides' values were calculated beforehand in the DFT code, with the same PAW files. A threshold shift is the vacuum step of a blank, which is the same stack with a layer of HfO₂, less this stack's.", "check_against_measurements": "This method missed its check: for six elements, differences between mean shifts were 0.32 V off, where 0.25 was allowed and predicting no change gives 0.44. That supports a large change's direction, and not its size. The other quantities are unchecked. No measured shift was compared for Ba. No measured shift was compared for Ga.", "limits": "There is no silicon channel, gate metal or fixed charge, and the layer was put at the interface by hand. The potentials have no explicit long-range electrostatics. PET-MAD's energies favour large dipoles more than r²SCAN's do, so it probably exaggerates differences between layers. The slab's free faces can set its gap. The melt's height is fixed by an assumed volume for each oxide, which the added thickness mostly repeats.", "note": "This is one small glass. Its step scatters from glass to glass by 0.6 to 1.2 V, depending on the layer, so only the mean of many is a prediction. A state's shares are as the DFT code divides it among the atoms, and another division would give other shares.", "zero_of_the_shifts": "The blank only adds HfO₂ to HfO₂, which should shift nothing, yet its vacuum step lies 0.26 ± 0.05 V from that of the stack with no layer, for an unknown cause. So the zero of these shifts is unsure by about that much, and those from the blank were mostly more negative than the measured ones.", "threshold_shift_of_all_cells_V": {"mean": -0.986, "standard_error": 0.088, "cells": 128, "mean_from_the_stack_with_no_layer": -0.721}, "r2SCAN": {"vacuum_step_hafnia_less_silica_eV": -0.225, "slab_gap_eV": 3.789, "highest_filled_state_shares": {"O": 0.94, "Si": 0.0, "Hf": 0.05, "Ba": 0.01, "Ga": 0.0}, "lowest_empty_state_shares": {"O": 0.61, "Si": 0.1, "Hf": 0.05, "Ba": 0.19, "Ga": 0.05}, "threshold_shift_V": -1.07, "largest_force_left_eV_per_angstrom": 0.115, "dopants": {"Ba": {"effective_coordination_number": 5.32, "oxygen_bond_angstrom": 2.681, "share_of_its_oxygens_on_Si": 0.59, "share_of_its_oxygens_on_Hf": 0.48}, "Ga": {"effective_coordination_number": 3.97, "oxygen_bond_angstrom": 1.855, "share_of_its_oxygens_on_Si": 0.43, "share_of_its_oxygens_on_Hf": 0.57}}, "Si_O_Si_bridges": 44, "oxygens_on_one_Si": 9, "O_O_bonds": 0}, "structure_from_the_learned_potentials": {"cell_angstrom": [10.5, 10.5, 29.0], "elements": "O O Si O O O O Si O O O Si O O O Si O Si Si O O O O O O O Si O Si Si O O O Si O O Si O Si O Si O O O O Si O O Si O Si O O O O Si O O Si O O Si Si O O Si Si O Si Si O O O O Hf O O O O O O O O O Hf Hf O Hf Hf O O Hf O Hf O O O Hf O Hf Hf O O O O O O Hf Hf O O O Hf Hf O O Hf O Hf O O Hf O O O Hf O O O O Hf Hf O Hf O O O Hf O O O O Hf Hf O O O O Ba O Ga Ba Ba O Ga O Ba Ba Ba O O", "tags": "10001001100001100100101100100110101011111001100111110011100001001111001122121112221222121112211211212121222122111212121122221221111222112111212111111111111111111", "positions_angstrom": [[6.465, 9.132, 9.953], [10.329, 9.98, 5.517], [3.38, 1.358, 6.22], [6.757, 5.049, 8.414], [0.839, 9.233, 9.864], [6.169, 8.656, 5.717], [4.841, 9.188, 7.899], [3.78, 8.003, 13.213], [9.545, 8.702, 16.177], [3.032, 5.545, 5.292], [8.821, 7.913, 5.593], [7.364, 7.682, 6.261], [7.902, 3.769, 6.445], [8.482, 7.632, 10.537], [2.932, 2.088, 10.275], [0.332, 0.782, 6.336], [10.494, 8.426, 7.626], [4.127, 2.09, 9.222], [10.331, 9.633, 8.715], [9.469, 2.91, 8.441], [9.232, 4.292, 10.863], [4.723, 3.605, 9.042], [2.139, 7.361, 10.816], [5.146, 0.859, 9.616], [10.488, 4.592, 6.737], [1.016, 7.548, 5.326], [10.182, 3.527, 9.775], [3.54, 8.05, 5.955], [9.413, 3.357, 6.881], [3.748, 7.39, 10.518], [9.543, 6.322, 12.576], [0.295, 0.471, 7.939], [0.342, 2.317, 10.612], [10.304, 8.426, 5.995], [3.932, 8.974, 10.179], [1.853, 0.997, 5.9], [1.423, 9.047, 11.403], [4.496, 6.237, 9.581], [4.98, 3.297, 15.263], [5.147, 3.934, 13.696], [1.739, 1.761, 11.331], [9.912, 2.078, 6.013], [6.963, 6.157, 5.957], [5.881, 4.596, 11.121], [0.834, 4.59, 9.236], [3.625, 4.202, 6.058], [1.872, 6.428, 7.458], [2.608, 9.004, 12.655], [7.8, 8.502, 9.324], [4.429, 7.12, 11.981], [5.528, 4.908, 9.565], [1.369, 0.242, 11.657], [3.558, 1.579, 7.827], [3.666, 2.724, 5.369], [6.849, 2.308, 12.288], [5.094, 9.756, 9.38], [6.167, 3.968, 16.17], [4.324, 0.111, 5.753], [2.386, 6.914, 5.974], [5.187, 4.408, 6.426], [7.48, 7.823, 7.86], [9.058, 7.792, 12.082], [4.714, 9.126, 6.298], [2.556, 3.998, 7.282], [7.981, 8.493, 13.083], [9.145, 4.731, 12.458], [6.34, 3.775, 12.51], [2.087, 2.611, 12.619], [6.7, 4.818, 6.803], [1.29, 4.928, 7.694], [10.161, 3.98, 13.418], [8.789, 9.788, 9.162], [6.44, 5.654, 23.643], [1.19, 8.408, 21.883], [4.817, 0.511, 19.465], [1.182, 5.68, 21.692], [7.403, 1.666, 17.45], [5.385, 10.149, 17.654], [4.968, 8.718, 14.03], [4.694, 8.41, 21.871], [4.693, 0.435, 21.686], [6.441, 0.404, 23.639], [9.95, 9.715, 20.029], [2.938, 5.655, 23.637], [9.943, 9.528, 22.18], [8.189, 1.691, 23.276], [4.487, 2.201, 18.334], [8.189, 6.94, 23.273], [1.034, 0.489, 19.482], [2.895, 4.478, 19.98], [9.861, 2.308, 16.669], [4.69, 1.693, 23.27], [4.689, 3.158, 21.881], [4.651, 6.227, 19.668], [6.47, 1.833, 19.815], [9.94, 8.093, 23.708], [10.004, 4.524, 20.038], [10.2, 3.305, 18.356], [6.438, 8.095, 23.695], [6.376, 3.362, 18.334], [4.69, 6.945, 23.265], [8.273, 7.088, 17.968], [6.438, 2.845, 23.704], [1.603, 2.208, 18.572], [1.186, 3.156, 21.88], [9.937, 5.651, 23.643], [8.196, 8.405, 21.883], [9.924, 8.402, 18.23], [9.935, 4.275, 22.173], [9.937, 2.843, 23.701], [10.225, 0.456, 14.684], [1.217, 4.66, 17.85], [8.058, 0.619, 19.59], [2.937, 4.276, 22.173], [9.953, 7.039, 19.845], [2.944, 8.094, 23.694], [1.249, 6.116, 19.507], [9.944, 0.402, 23.652], [9.2, 0.327, 16.361], [2.89, 7.074, 19.984], [2.938, 2.844, 23.7], [2.943, 9.527, 22.169], [8.196, 0.429, 21.695], [4.691, 5.68, 21.688], [9.731, 1.753, 19.549], [1.188, 1.691, 23.272], [2.945, 0.403, 23.637], [6.562, 7.066, 19.8], [6.404, 9.725, 19.997], [4.743, 7.578, 18.142], [8.26, 5.826, 19.607], [6.44, 4.276, 22.175], [8.187, 3.152, 21.88], [1.187, 6.942, 23.272], [1.08, 7.394, 17.844], [8.189, 9.791, 18.064], [8.188, 5.679, 21.691], [3.03, 3.624, 18.172], [6.534, 4.508, 20.026], [2.935, 10.31, 19.836], [1.186, 0.433, 21.691], [4.738, 4.83, 18.178], [6.447, 9.528, 22.17], [6.558, 8.354, 18.16], [5.032, 1.69, 15.285], [10.471, 8.638, 12.194], [2.919, 6.949, 14.107], [0.408, 10.29, 17.675], [1.201, 8.815, 15.159], [7.353, 10.447, 15.215], [6.777, 8.788, 14.547], [2.246, 5.092, 12.38], [1.238, 2.506, 14.978], [3.514, 3.755, 15.912], [6.127, 0.774, 16.393], [7.609, 4.718, 13.04], [8.335, 5.685, 15.765], [4.397, 6.386, 16.058], [8.802, 0.791, 12.56], [6.647, 7.704, 16.018], [8.294, 4.323, 18.086]]}, "structure_after_r2SCAN": {"cell_angstrom": [10.5, 10.5, 29.0], "elements": "O O Si O O O O Si O O O Si O O O Si O Si Si O O O O O O O Si O Si Si O O O Si O O Si O Si O Si O O O O Si O O Si O Si O O O O Si O O Si O O Si Si O O Si Si O Si Si O O O O Hf O O O O O O O O O Hf Hf O Hf Hf O O Hf O Hf O O O Hf O Hf Hf O O O O O O Hf Hf O O O Hf Hf O O Hf O Hf O O Hf O O O Hf O O O O Hf Hf O Hf O O O Hf O O O O Hf Hf O O O O Ba O Ga Ba Ba O Ga O Ba Ba Ba O O", "tags": "10001001100001100100101100100110101011111001100111110011100001001111001122121112221222121112211211212121222122111212121122221221111222112111212111111111111111111", "positions_angstrom": [[6.496, 9.082, 9.96], [10.329, 9.98, 5.517], [3.38, 1.358, 6.22], [6.757, 5.049, 8.414], [0.895, 9.345, 9.843], [6.169, 8.656, 5.717], [4.841, 9.188, 7.899], [3.791, 7.893, 13.154], [9.738, 8.442, 15.95], [3.032, 5.545, 5.292], [8.821, 7.913, 5.593], [7.364, 7.682, 6.261], [7.902, 3.769, 6.445], [8.551, 7.503, 10.414], [3.019, 1.943, 10.267], [0.332, 0.782, 6.336], [10.494, 8.426, 7.626], [4.19, 2.064, 9.205], [10.331, 9.633, 8.715], [9.469, 2.91, 8.441], [9.256, 4.199, 10.842], [4.723, 3.605, 9.042], [2.134, 7.392, 10.691], [5.255, 0.853, 9.543], [10.488, 4.592, 6.737], [1.016, 7.548, 5.326], [10.22, 3.476, 9.757], [3.54, 8.05, 5.955], [9.413, 3.357, 6.881], [3.746, 7.382, 10.448], [9.619, 6.217, 12.472], [0.295, 0.471, 7.939], [0.402, 2.231, 10.51], [10.304, 8.426, 5.995], [3.984, 8.982, 10.197], [1.853, 0.997, 5.9], [1.448, 9.043, 11.383], [4.496, 6.247, 9.49], [5.047, 2.987, 15.037], [5.187, 3.718, 13.529], [1.788, 1.739, 11.287], [9.912, 2.078, 6.013], [6.963, 6.157, 5.957], [5.921, 4.62, 11.066], [0.848, 4.574, 9.234], [3.625, 4.202, 6.058], [1.872, 6.428, 7.458], [2.608, 8.898, 12.64], [7.825, 8.46, 9.317], [4.394, 7.022, 11.9], [5.521, 4.922, 9.536], [1.44, 0.236, 11.729], [3.558, 1.579, 7.827], [3.666, 2.724, 5.369], [7.027, 2.318, 12.064], [5.143, 9.744, 9.378], [6.257, 3.617, 15.93], [4.324, 0.111, 5.753], [2.386, 6.914, 5.974], [5.187, 4.408, 6.426], [7.48, 7.823, 7.86], [9.121, 7.679, 11.961], [4.714, 9.126, 6.298], [2.556, 3.998, 7.282], [7.982, 8.358, 12.875], [9.13, 4.638, 12.421], [6.395, 3.719, 12.383], [2.096, 2.732, 12.484], [6.7, 4.818, 6.803], [1.29, 4.928, 7.694], [10.117, 3.912, 13.425], [8.798, 9.766, 9.191], [6.535, 5.403, 23.37], [1.285, 8.157, 21.609], [4.906, 0.281, 19.204], [1.276, 5.43, 21.418], [7.485, 1.414, 17.221], [5.45, 9.903, 17.384], [5.013, 8.591, 13.927], [4.788, 8.159, 21.597], [4.787, 0.184, 21.412], [6.535, 0.153, 23.365], [10.037, 9.488, 19.774], [3.032, 5.405, 23.364], [10.037, 9.277, 21.907], [8.283, 1.44, 23.002], [4.562, 1.95, 18.073], [8.284, 6.689, 22.999], [1.126, 0.285, 19.248], [2.986, 4.248, 19.701], [9.943, 2.043, 16.426], [4.785, 1.442, 22.996], [4.783, 2.908, 21.607], [4.731, 5.976, 19.385], [6.559, 1.595, 19.569], [10.034, 7.842, 23.434], [10.097, 4.28, 19.766], [10.287, 3.062, 18.093], [6.532, 7.845, 23.421], [6.475, 3.114, 18.072], [4.784, 6.694, 22.991], [8.359, 6.87, 17.754], [6.532, 2.594, 23.431], [1.694, 1.976, 18.302], [1.28, 2.905, 21.606], [10.032, 5.4, 23.37], [8.29, 8.154, 21.609], [9.99, 8.169, 18.045], [10.03, 4.024, 21.899], [10.031, 2.592, 23.427], [10.354, 0.204, 14.464], [1.294, 4.42, 17.564], [8.148, 0.382, 19.327], [3.031, 4.025, 21.899], [10.04, 6.795, 19.624], [3.038, 7.844, 23.42], [1.338, 5.864, 19.255], [10.038, 0.152, 23.378], [9.309, 0.062, 16.098], [2.981, 6.839, 19.694], [3.032, 2.594, 23.426], [3.038, 9.277, 21.896], [8.29, 0.178, 21.421], [4.786, 5.429, 21.414], [9.816, 1.523, 19.302], [1.283, 1.441, 22.998], [3.039, 0.153, 23.363], [6.63, 6.83, 19.547], [6.495, 9.485, 19.713], [4.848, 7.279, 17.795], [8.339, 5.578, 19.356], [6.534, 4.026, 21.901], [8.281, 2.901, 21.607], [1.281, 6.691, 22.998], [1.148, 7.167, 17.622], [8.288, 9.546, 17.799], [8.282, 5.428, 21.418], [3.12, 3.387, 17.892], [6.63, 4.269, 19.755], [3.025, 10.084, 19.556], [1.28, 0.182, 21.418], [4.837, 4.571, 17.905], [6.541, 9.277, 21.896], [6.63, 8.119, 17.918], [5.077, 1.38, 15.011], [10.486, 8.564, 12.062], [2.97, 6.824, 14.067], [0.523, 10.063, 17.459], [1.626, 8.72, 15.45], [7.464, 10.264, 14.969], [6.843, 8.615, 14.344], [1.908, 5.211, 12.306], [1.35, 2.23, 14.792], [3.598, 3.458, 15.701], [6.217, 0.547, 16.158], [7.598, 4.717, 12.981], [8.659, 5.606, 15.57], [4.735, 6.017, 15.694], [8.842, 0.631, 12.417], [6.823, 7.508, 15.777], [8.388, 4.096, 17.815]]}, "run_times": ["melt and quench of 2 cells with the learned potential PET-MAD, 64 runs (161 atoms): 2,061 to 5,702 s each on 4 vCPUs (AMD EPYC, Intel Xeon).", "r²SCAN relaxation, 128 runs (161 atoms): 118 to 1,322 s each on 16 vCPUs (AMD EPYC, Intel Xeon).", "HSE06 single point, 4 runs (161 atoms): 533 to 965 s each on 16 vCPUs (AMD EPYC, Intel Xeon)."]}